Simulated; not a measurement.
{"formula": "K4P2S6·4H2O", "space_group": "P2_1/c", "property": "dielectric response", "method": {"name": "r²SCAN perturbation theory, at 0 K", "program": "dft"}, "notes": ["Harmonic stretches of bonds to H lie several per cent above the real ones.", "Any group that turns in the real crystal, and would add to the static permittivity, is held here in one orientation.", "The indices and the reflectance, at normal incidence, hold well below the gap and above the vibrations, and the polarisability is by Clausius and Mossotti's relation. A single permittivity is a mean over directions, and the single index and the reflectance follow from the mean electronic permittivity. The principal indices are listed lowest first, and the birefringence is their spread.", "Tensors have x along a and y in the plane of a and b, and a Born tensor is that of the atom at its site's listed position, with a row for each direction of the field. An element's sites are numbered in the structure's order.", "The listed frequencies are harmonic, at Γ and transverse, with each degenerate set given once. Stability away from Γ wasn't calculated.", "The remaining notes are on the crystal's structure and ground state.", "The gap in r²SCAN is typically 20 to 30% too narrow, by our tests."], "values": {"static_permittivity": 6.65, "electronic_permittivity": 3.2, "ionic_permittivity": 3.45, "refractive_index": 1.79, "principal_refractive_indices": [1.778, 1.782, 1.808], "birefringence": 0.03, "reflectance_below_the_gap": 0.08, "electronic_polarisability_Å3_per_formula_unit": 41.0, "static_permittivity_tensor": [[6.45, 0, 0.68], [0, 6.94, 0], [0.68, 0, 6.56]], "electronic_permittivity_tensor": [[3.26, 0, 0.03], [0, 3.18, 0], [0.03, 0, 3.17]], "born_charges_e": [{"site": "K1", "mean": 1.22, "tensor": [[1.22, -0.08, 0.04], [-0.12, 1.29, -0.15], [0.04, -0.08, 1.16]]}, {"site": "K2", "mean": 1.25, "tensor": [[1.15, 0.01, -0.03], [0.07, 1.39, -0.1], [-0.02, -0.04, 1.21]]}, {"site": "H1", "mean": 0.55, "tensor": [[0.36, 0.15, 0.32], [0.07, 0.36, 0.22], [0.41, 0.46, 0.94]]}, {"site": "H2", "mean": 0.6, "tensor": [[1.05, -0.55, 0.46], [-0.27, 0.35, -0.09], [0.31, -0.16, 0.4]]}, {"site": "H3", "mean": 0.56, "tensor": [[0.43, -0.09, -0.32], [-0.02, 0.27, -0.02], [-0.49, 0.13, 0.98]]}, {"site": "H4", "mean": 0.52, "tensor": [[0.83, -0.29, -0.18], [-0.18, 0.38, -0.02], [-0.14, -0.01, 0.35]]}, {"site": "P", "mean": 2.06, "tensor": [[2.35, 0.03, -0.18], [-0.01, 2.17, 0.33], [-0.06, 0.41, 1.65]]}, {"site": "O1", "mean": -1.19, "tensor": [[-0.93, -0.06, -0.04], [-0.01, -0.91, -0.11], [0.03, -0.33, -1.74]]}, {"site": "O2", "mean": -1.19, "tensor": [[-1.68, -0.16, -0.16], [-0.05, -0.95, -0.02], [-0.13, -0.08, -0.93]]}, {"site": "S1", "mean": -1.49, "tensor": [[-2.23, 0.59, -0.04], [0.69, -1.32, -0.09], [-0.17, -0.02, -0.94]]}, {"site": "S2", "mean": -1.47, "tensor": [[-0.87, 0.09, -0.13], [0.04, -1.64, 0.54], [-0.1, 0.57, -1.89]]}, {"site": "S3", "mean": -1.42, "tensor": [[-1.69, -0.49, 0.27], [-0.55, -1.38, 0.32], [0.32, 0.31, -1.2]]}], "infrared_active_frequencies_cm-1": [46, 58, 63, 69, 75, 77, 88, 88, 94, 94, 99, 99, 106, 111, 114, 125, 125, 126, 133, 135, 144, 154, 158, 171, 174, 187, 192, 194, 199, 201, 202, 204, 209, 233, 237, 255, 257, 281, 283, 432, 436, 490, 491, 532, 535, 542, 546, 566, 575, 577, 578, 670, 682, 699, 701, 730, 734, 1602, 1603, 1639, 1640, 3364, 3365, 3425, 3425, 3491, 3492, 3597, 3598], "permittivity_that_each_adds": [0.03, 0.33, 0.08, 0.27, 0.0, 0.0, 0.03, 0.05, 0.2, 0.34, 0.27, 0.01, 0.47, 0.02, 0.08, 0.03, 0.03, 0.06, 0.02, 0.24, 0.02, 0.03, 0.01, 0.03, 0.05, 0.02, 0.01, 0.0, 0.03, 0.03, 0.05, 0.0, 0.03, 0.02, 0.0, 0.02, 0.0, 0.09, 0.0, 0.04, 0.0, 0.01, 0.02, 0.05, 0.0, 0.04, 0.01, 0.05, 0.0, 0.0, 0.11, 0.04, 0.01, 0.0, 0.01, 0.01, 0.0, 0.0, 0.0, 0.0, 0.0, 0.0, 0.01, 0.0, 0.0, 0.02, 0.0, 0.0, 0.01], "other_optical_frequencies_cm-1": [49, 55, 63, 70, 74, 79, 80, 81, 95, 96, 99, 101, 105, 110, 112, 115, 130, 140, 146, 148, 153, 156, 159, 161, 166, 170, 174, 177, 190, 190, 200, 203, 213, 213, 229, 234, 254, 254, 272, 274, 372, 372, 444, 444, 496, 500, 542, 544, 552, 556, 564, 572, 587, 595, 645, 651, 704, 707, 735, 736, 1626, 1626, 1654, 1655, 3362, 3365, 3437, 3441, 3471, 3472, 3597, 3599], "highest_polar_longitudinal_frequency_cm-1": 3610}, "structure": {"cell": {"a": 7.919, "b": 11.332, "c": 11.64, "beta": 129.11}, "sites": [["K", "4e", -0.0002, 0.2255, 0.4003], ["K", "4e", 0.4806, 0.6514, 0.5303], ["H", "4e", 0.087, 0.004, 0.9153], ["H", "4e", 0.1351, 0.0128, 0.71], ["H", "4e", 0.2312, 0.0536, 0.0765], ["H", "4e", 0.3289, 0.5132, 0.2129], ["P", "4e", 0.3583, 0.5348, 0.8865], ["O", "4e", 0.2165, 0.0517, 0.9865], ["O", "4e", 0.2669, 0.5359, 0.26], ["S", "4e", 0.1603, 0.6236, 0.9109], ["S", "4e", 0.2108, 0.1105, 0.2563], ["S", "4e", 0.4869, 0.6445, 0.8225]], "relaxed_in": "r²SCAN", "starting_structure": "a calculated one from the Materials Project"}, "ground_state": {"method": "r²SCAN", "program": "dft", "energy_above_hull_meV_per_atom": 7, "magnetic_order": "none"}, "notes_on_the_results": {"notes": ["Of the 3.45 that the ions add to the mean permittivity, 0.47 comes from the vibration at 106 cm⁻¹ (kinetic energy 57% K, 27% S and 11% P), 0.34 from that at 94 cm⁻¹ (64% K and 22% S) and 0.33 from that at 58 cm⁻¹ (57% K, 19% S and 16% O). The polar vibrations' mean frequency, weighted by what each adds and taken over inverse squares, is 97 cm⁻¹.", "The lowest optical vibration's kinetic energy is 39% S, 30% K, 15% O and 14% P, and the highest one's 94% H.", "The structure's symmetry forbids piezoelectricity."], "on_the_method": {"known_error": "In our tests against measurements, in r²SCAN, electronic permittivities of main-group and closed-shell compounds were typically 4% too high (65 crystals), and static ones under 20 were 4% off (85, mostly measured at room temperature), but no tested crystal was molecular or hydrogen-bonded."}}, "run_times": {"this_property": ["r²SCAN DFPT Γ-point phonons, permittivity and Born charges with their ground state (48 atoms, 12 k-points, further k-points of its own for the field's response): 2.1 min on 16 vCPUs (Intel Xeon)."]}}